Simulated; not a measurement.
{"material": "amorphous SiO₂/largely crystalline HfO₂ with an oxide layer of 50% Cs and 50% Hg", "family": "dipole layers between amorphous silica and largely crystalline hafnia", "design": {"dopant": "Hg", "codopant": "Cs", "share": 50}, "added_cations_1e14_per_cm2": {"Cs": 3.63, "Hg": 3.63}, "method": "Learned potentials made this structure. NEP89 quenched the two films, and PET-MAD relaxed them, and then, with every mass set to 25 u, melted the middle of the stack at 5000 K, held it at 3200 K for 4.5 ps, cooled it to 1400 K in 9 ps and then to 100 K, and relaxed it. r²SCAN at 500 eV (PAW, Γ point, dipole correction) then relaxed it for up to 12 steps, towards 0.12 eV/Å. Atoms tagged 0 stayed where the potentials put them, and those tagged 2 moved as one body. The undoped stacks' and crystalline oxides' values were calculated beforehand in the DFT code, with the same PAW files. A threshold shift is the vacuum step of a blank, which is the same stack with a layer of HfO₂, less this stack's.", "check_against_measurements": "This method missed its check: for six elements, differences between mean shifts were 0.32 V off, where 0.25 was allowed and predicting no change gives 0.44. That supports a large change's direction, and not its size. The other quantities are unchecked. No measured shift was compared for Cs. No measured shift was compared for Hg.", "limits": "There is no silicon channel, gate metal or fixed charge, and the layer was put at the interface by hand. The potentials have no explicit long-range electrostatics. PET-MAD's energies favour large dipoles more than r²SCAN's do, so it probably exaggerates differences between layers. The slab's free faces can set its gap. The melt's height is fixed by an assumed volume for each oxide, which the added thickness mostly repeats.", "note": "This is one small glass. Its step scatters from glass to glass by 0.6 to 1.2 V, depending on the layer, so only the mean of many is a prediction. A state's shares are as the DFT code divides it among the atoms, and another division would give other shares.", "zero_of_the_shifts": "The blank only adds HfO₂ to HfO₂, which should shift nothing, yet its vacuum step lies 0.26 ± 0.05 V from that of the stack with no layer, for an unknown cause. So the zero of these shifts is unsure by about that much, and those from the blank were mostly more negative than the measured ones.", "threshold_shift_of_all_cells_V": {"mean": -1.656, "standard_error": 0.107, "cells": 99, "mean_from_the_stack_with_no_layer": -1.392}, "r2SCAN": {"vacuum_step_hafnia_less_silica_eV": -1.172, "slab_gap_eV": 1.288, "highest_filled_state_shares": {"Si": 0.04, "O": 0.92, "Hf": 0.0, "Cs": 0.04, "Hg": 0.0}, "lowest_empty_state_shares": {"Si": 0.02, "O": 0.51, "Hf": 0.01, "Cs": 0.01, "Hg": 0.45}, "threshold_shift_V": -0.97, "largest_force_left_eV_per_angstrom": 0.077, "dopants": {"Cs": {"effective_coordination_number": 6.52, "oxygen_bond_angstrom": 3.157, "share_of_its_oxygens_on_Si": 0.65, "share_of_its_oxygens_on_Hf": 0.46}, "Hg": {"effective_coordination_number": 2.73, "oxygen_bond_angstrom": 2.16, "share_of_its_oxygens_on_Si": 0.31, "share_of_its_oxygens_on_Hf": 0.77}}, "Si_O_Si_bridges": 45, "oxygens_on_one_Si": 7, "O_O_bonds": 0}, "structure_from_the_learned_potentials": {"cell_angstrom": [10.5, 10.5, 30.0], "elements": "Si Si O O O Si O Si Si O O Si O O Si O O O O O O Si O O Si Si Si Si O O O Si O O O O Si O Si O O O O O Si O O O Si O O Si O Si O O Si O O O Si O Si O O O O O Si O Si O Hf O Hf O O O O O O O O O Hf Hf Hf Hf O O O O O O O Hf Hf Hf O O O O O Hf Hf O O O O Hf O Hf O O O Hf O Hf Hf O Hf O O Hf O O O O Hf Hf Hf O Hf O O O O O Hf O Hf O O O Cs O Hg Cs Cs O Hg O Hg O Hg Cs O O", "tags": "11010011101110000100101101000010011000100000001101111100010111110011101111111111112121212122211211222122222122221212212212121221212111212111122211111111111111", "positions_angstrom": [[8.703, 4.628, 15.534], [5.823, 7.614, 9.747], [6.332, 1.3, 5.4], [3.254, 4.948, 10.575], [5.314, 8.679, 8.607], [4.929, 1.329, 6.253], [4.287, 2.389, 9.943], [7.409, 4.008, 10.654], [2.11, 0.542, 13.746], [9.841, 3.925, 7.127], [5.843, 4.446, 10.483], [0.015, 10.101, 11.888], [2.175, 2.012, 14.472], [1.359, 10.039, 5.646], [8.41, 9.022, 7.594], [3.289, 8.158, 5.827], [5.456, 6.79, 6.623], [10.477, 3.46, 11.737], [3.045, 9.826, 7.839], [9.927, 9.384, 7.165], [4.448, 7.096, 10.375], [8.284, 3.799, 7.588], [2.265, 2.261, 11.164], [8.946, 9.616, 11.778], [10.483, 0.13, 6.292], [9.726, 4.759, 12.423], [7.74, 1.018, 6.174], [6.879, 6.454, 7.318], [4.402, 2.863, 6.334], [0.426, 1.409, 7.162], [0.11, 0.866, 10.841], [3.821, 6.833, 6.606], [3.861, 0.31, 5.563], [4.98, 1.622, 12.126], [7.512, 3.495, 15.465], [8.003, 7.577, 6.989], [0.567, 2.962, 7.553], [3.082, 6.84, 8.084], [0.729, 2.398, 10.716], [7.867, 2.301, 7.161], [8.279, 9.181, 9.186], [9.19, 0.723, 5.42], [6.716, 6.516, 8.937], [3.444, 5.372, 5.979], [4.472, 10.071, 8.613], [1.948, 3.514, 6.979], [7.085, 0.747, 13.361], [4.009, 10.461, 10.119], [2.856, 9.693, 6.209], [0.796, 8.72, 11.724], [7.413, 2.609, 11.452], [3.108, 6.406, 9.723], [6.744, 8.192, 10.956], [6.563, 1.324, 11.962], [8.104, 3.951, 9.18], [0.556, 2.949, 9.171], [3.469, 4.04, 6.929], [0.028, 6.144, 12.225], [7.447, 10.14, 6.956], [9.528, 4.487, 14.066], [4.377, 3.958, 9.916], [2.942, 0.287, 12.376], [1.31, 7.169, 11.918], [8.216, 6.134, 15.737], [3.98, 4.497, 8.434], [5.157, 0.792, 7.787], [1.738, 6.934, 10.336], [6.811, 0.247, 10.75], [3.653, 1.254, 11.126], [7.414, 4.981, 6.893], [7.764, 9.456, 10.693], [8.289, 4.96, 11.642], [7.601, 7.299, 20.409], [4.15, 2.591, 19.032], [7.414, 1.393, 20.113], [4.914, 1.959, 16.022], [2.173, 0.243, 20.348], [5.768, 4.454, 17.487], [6.126, 5.831, 20.214], [2.741, 10.191, 14.983], [7.523, 3.172, 18.93], [5.886, 2.766, 20.96], [2.34, 9.664, 24.592], [7.316, 8.472, 18.893], [2.338, 2.98, 23.066], [9.488, 4.06, 19.139], [5.837, 8.229, 23.072], [5.71, 9.536, 18.194], [4.088, 6.825, 22.586], [3.702, 5.155, 19.578], [9.339, 9.66, 24.596], [7.588, 9.347, 22.779], [2.337, 1.604, 24.539], [2.401, 3.241, 17.082], [5.799, 8.127, 21.072], [4.09, 0.314, 24.164], [0.441, 1.33, 20.481], [6.463, 2.609, 16.892], [2.338, 6.854, 24.541], [0.588, 9.347, 22.776], [0.591, 6.826, 22.585], [9.186, 0.473, 20.106], [0.588, 4.097, 22.773], [5.838, 2.98, 23.066], [7.589, 0.313, 24.165], [2.336, 4.412, 24.593], [7.586, 6.827, 22.586], [2.32, 2.749, 20.905], [4.087, 1.576, 22.582], [7.589, 5.564, 24.165], [0.591, 1.575, 22.581], [9.338, 2.98, 23.066], [9.413, 8.08, 20.99], [5.84, 4.408, 24.595], [3.877, 0.086, 17.911], [4.088, 5.564, 24.167], [7.59, 1.576, 22.582], [4.225, 6.991, 20.409], [0.589, 5.563, 24.164], [9.339, 6.85, 24.539], [3.926, 1.203, 20.469], [4.089, 4.098, 22.778], [2.333, 7.657, 20.906], [9.338, 8.23, 23.07], [0.48, 2.605, 18.929], [4.091, 9.35, 22.775], [9.338, 1.6, 24.535], [0.862, 5.097, 19.467], [2.339, 8.23, 23.069], [2.967, 1.343, 16.328], [0.589, 0.314, 24.162], [5.701, 0.239, 20.186], [2.306, 3.69, 18.995], [8.961, 5.888, 19.712], [5.838, 9.658, 24.6], [0.759, 7.875, 18.563], [9.339, 4.41, 24.593], [4.386, 8.061, 18.797], [5.527, 4.133, 19.484], [9.381, 2.97, 20.9], [0.48, 6.966, 20.258], [5.839, 1.598, 24.533], [7.589, 4.098, 22.776], [5.836, 6.849, 24.541], [3.932, 4.178, 13.528], [6.912, 0.876, 17.992], [10.433, 1.994, 16.372], [1.438, 6.291, 15.728], [9.206, 9.004, 16.754], [9.584, 4.186, 16.906], [8.748, 1.339, 14.482], [5.988, 8.572, 16.481], [2.253, 9.254, 18.287], [1.273, 0.591, 17.238], [6.248, 6.539, 16.85], [4.914, 8.767, 13.522], [2.388, 6.952, 13.046], [0.496, 0.193, 13.353]]}, "structure_after_r2SCAN": {"cell_angstrom": [10.5, 10.5, 30.0], "elements": "Si Si O O O Si O Si Si O O Si O O Si O O O O O O Si O O Si Si Si Si O O O Si O O O O Si O Si O O O O O Si O O O Si O O Si O Si O O Si O O O Si O Si O O O O O Si O Si O Hf O Hf O O O O O O O O O Hf Hf Hf Hf O O O O O O O Hf Hf Hf O O O O O Hf Hf O O O O Hf O Hf O O O Hf O Hf Hf O Hf O O Hf O O O O Hf Hf Hf O Hf O O O O O Hf O Hf O O O Cs O Hg Cs Cs O Hg O Hg O Hg Cs O O", "tags": "11010011101110000100101101000010011000100000001101111100010111110011101111111111112121212122211211222122222122221212212212121221212111212111122211111111111111", "positions_angstrom": [[8.257, 4.839, 15.041], [5.792, 7.592, 9.726], [6.332, 1.3, 5.4], [3.145, 4.95, 10.538], [5.314, 8.679, 8.607], [4.929, 1.329, 6.253], [4.216, 2.392, 9.962], [7.308, 4.037, 10.585], [1.935, 0.62, 13.601], [9.841, 3.925, 7.127], [5.751, 4.467, 10.454], [-0.114, 10.117, 11.775], [1.884, 2.162, 14.109], [1.359, 10.039, 5.646], [8.41, 9.022, 7.594], [3.289, 8.158, 5.827], [5.456, 6.79, 6.623], [10.355, 3.49, 11.666], [3.045, 9.826, 7.839], [9.927, 9.384, 7.165], [4.425, 7.062, 10.364], [8.284, 3.799, 7.588], [2.186, 2.278, 11.154], [8.83, 9.629, 11.778], [10.483, 0.13, 6.292], [9.621, 4.861, 12.207], [7.74, 1.018, 6.174], [6.879, 6.454, 7.318], [4.402, 2.863, 6.334], [0.426, 1.409, 7.162], [-0.028, 0.923, 10.801], [3.821, 6.833, 6.606], [3.861, 0.31, 5.563], [4.88, 1.548, 12.144], [7.231, 3.558, 14.913], [8.003, 7.577, 6.989], [0.567, 2.962, 7.553], [3.082, 6.84, 8.084], [0.666, 2.422, 10.688], [7.867, 2.301, 7.161], [8.279, 9.181, 9.186], [9.19, 0.723, 5.42], [6.716, 6.516, 8.937], [3.444, 5.372, 5.979], [4.472, 10.071, 8.613], [1.948, 3.514, 6.979], [7.098, 0.897, 13.352], [3.99, 10.456, 10.115], [2.856, 9.693, 6.209], [0.698, 8.784, 11.544], [7.307, 2.652, 11.416], [3.078, 6.41, 9.685], [6.69, 8.196, 10.941], [6.469, 1.358, 11.925], [8.104, 3.951, 9.18], [0.556, 2.949, 9.171], [3.469, 4.04, 6.929], [-0.074, 6.223, 11.998], [7.447, 10.14, 6.956], [9.373, 4.62, 13.826], [4.292, 3.96, 9.916], [2.751, 0.256, 12.257], [1.211, 7.243, 11.755], [7.668, 6.292, 15.152], [3.98, 4.497, 8.434], [5.157, 0.792, 7.787], [1.696, 6.984, 10.219], [6.746, 0.264, 10.739], [3.569, 1.247, 11.094], [7.414, 4.981, 6.893], [7.682, 9.459, 10.655], [8.163, 5.05, 11.515], [6.984, 7.65, 19.834], [3.558, 2.97, 18.404], [6.851, 1.762, 19.642], [4.441, 2.313, 15.533], [1.548, 0.594, 19.772], [5.312, 4.775, 16.82], [5.511, 6.185, 19.595], [2.571, 10.403, 14.901], [6.942, 3.484, 18.335], [5.272, 3.162, 20.337], [1.716, 10.036, 23.98], [6.773, 8.828, 18.309], [1.714, 3.352, 22.454], [8.873, 4.43, 18.667], [5.214, 8.601, 22.46], [5.186, 9.841, 17.687], [3.464, 7.198, 21.974], [3.123, 5.536, 18.918], [8.716, 10.032, 23.984], [6.964, 9.72, 22.167], [1.714, 1.976, 23.926], [1.781, 3.587, 16.586], [5.177, 8.501, 20.441], [3.466, 0.687, 23.551], [-0.155, 1.636, 19.942], [6.056, 2.863, 16.362], [1.715, 7.226, 23.929], [-0.035, 9.719, 22.164], [-0.032, 7.199, 21.973], [8.597, 0.806, 19.565], [-0.036, 4.47, 22.161], [5.215, 3.353, 22.454], [6.966, 0.685, 23.552], [1.712, 4.784, 23.98], [6.963, 7.2, 21.973], [1.742, 3.102, 20.303], [3.464, 1.948, 21.97], [6.965, 5.936, 23.553], [-0.033, 1.948, 21.968], [8.715, 3.352, 22.454], [8.793, 8.448, 20.382], [5.216, 4.781, 23.983], [3.261, 0.507, 17.646], [3.464, 5.936, 23.555], [6.966, 1.948, 21.969], [3.615, 7.354, 19.803], [-0.034, 5.935, 23.552], [8.715, 7.223, 23.927], [3.351, 1.539, 19.821], [3.465, 4.47, 22.166], [1.714, 8.028, 20.272], [8.715, 8.602, 22.458], [-0.108, 2.949, 18.412], [3.468, 9.722, 22.163], [8.715, 1.972, 23.922], [0.24, 5.462, 18.949], [1.716, 8.602, 22.457], [2.592, 1.731, 16.026], [-0.034, 0.687, 23.55], [5.157, 0.614, 19.646], [1.722, 4.1, 18.518], [8.331, 6.255, 19.103], [5.214, 10.03, 23.988], [0.108, 8.25, 17.95], [8.716, 4.782, 23.981], [3.772, 8.407, 18.179], [4.958, 4.493, 18.833], [8.71, 3.302, 20.325], [-0.142, 7.362, 19.674], [5.216, 1.97, 23.921], [6.966, 4.47, 22.164], [5.212, 7.221, 23.929], [3.71, 4.422, 13.409], [6.372, 1.146, 17.41], [10.054, 2.578, 16.144], [1.094, 6.618, 15.506], [8.555, 9.258, 15.963], [9.086, 4.444, 16.462], [8.958, 1.706, 13.807], [5.456, 8.854, 15.969], [1.636, 9.605, 17.76], [0.558, 0.893, 16.391], [5.63, 6.835, 16.292], [4.629, 8.759, 13.169], [2.239, 7.051, 12.927], [0.307, 0.187, 13.278]]}, "run_times": ["melt and quench of 2 cells with the learned potential PET-MAD, 64 runs (158 atoms): 2,548 to 8,130 s each on 4 vCPUs (AMD EPYC, Intel Xeon).", "r²SCAN relaxation, 119 runs (158 atoms): 164 to 1,508 s each on 16 vCPUs (AMD EPYC, Intel Xeon).", "HSE06 single point, 3 runs (158 atoms): 474 to 675 s each on 16 vCPUs (AMD EPYC)."]}